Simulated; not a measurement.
{"formula": "InGa2As3", "space_group": "Cc", "property": "point defect", "of": {"defect": "In on Ga's site", "site": ["Ga", "4a", 0.4992, 0.246, -0.0006]}, "method": {"name": "HSE06 supercell at one k-point, with the atoms held where r²SCAN+rVV10 left them after a search in PBEsol, and corrected for its size", "program": "VASP 6.6.1, with our DFT code for the band gap and the permittivities, and pydefect 0.10.1 for the correction", "known_error": "This sort of defect wasn't checked systematically, but donors' levels deeper than 0.1 eV were 0.3 eV from measured ones on average, and anion vacancies' 0.5 eV."}, "notes": ["Charges from +2 to −2 were calculated, in a supercell of 48 atoms whose images lie 10.8 Å apart. There, at one mean-value k-point, away from Γ, VASP relaxed 17 defect structures with PBEsol, and then, with r²SCAN+rVV10, the best at each charge that the defect held. A relaxation stops, often at its first step in the second functional, once it is predicted to gain under 4 meV more in the first or 8 meV in the second, and that gain is counted. One that runs out of steps may have up to 50 meV left. The size correction (after Kumagai and Oba) uses a static permittivity of 14.3 to 14.4 by axis. Of two sites it is on the one that is lowest at a charge of 0, by 0.04 eV in PBEsol. Its other charges were started only there, and on another site its levels may differ.", "VASP then ran HSE06 on one of the defect's structures and on the perfect cell, with the atoms held. Those are the states that were stable in r²SCAN or might become so, and the hybrid hasn't tested any other charge. The valence-band top is the perfect cell's highest level, moved by r²SCAN's step from its k-point to the true top, and the gap of 1.0 eV is HSE06's by our DFT code.", "An electron that might trap itself beside it wasn't sought. Only the nearest neighbours are listed, so longer bonds may be left out."], "caution": "The crystal's structure or ground state is in some doubt; see the notes after the results.", "values": {"host_band_gap_eV": 1.01, "stable_charges": [0], "transition_levels": []}, "structure": {"cell": {"a": 7.085, "b": 12.295, "c": 7.073, "beta": 109.27}, "sites": [["In", "4a", 0, 0.086, 0], ["Ga", "4a", 0.0003, 0.417, -0.0001], ["Ga", "4a", 0.4992, 0.246, -0.0006], ["As", "4a", 0.364, 0.4071, 0.1102], ["As", "4a", 0.3675, 0.2399, 0.6302], ["As", "4a", 0.3918, 0.0817, 0.1321]], "relaxed_in": "r²SCAN+rVV10", "starting_structure": "a calculated one from the Alexandria database"}, "ground_state": {"method": "r²SCAN+rVV10", "program": "our DFT code", "energy_above_hull_meV_per_atom": 11, "magnetic_order": "none"}, "notes_on_the_results": {"notes": ["The defect is neutral at every Fermi level, with no level found in the gap. No positive state was found to be stable in the gap. No negative state was found to be stable in the gap.", "Counting from the valence-band top, the study from r²SCAN+rVV10's energies, in the same gap, has no level in the gap.", "At a charge of 0, it has 4 As at 2.58 to 2.62 Å, where Ga had 4 As at 2.44 to 2.47 Å.", "The remaining notes are on the crystal's structure and ground state.", "At its size, the gap in r²SCAN+rVV10 is typically 20 to 40% too narrow, by our tests, and can be under half the real one."]}, "run_times": {"this_property": ["Our DFT code, r²SCAN single point, 2 runs (12 atoms): 11 s (36 k-points) and 29 s (135 k-points) on 4 vCPUs (AMD EPYC).", "Our DFT code, r²SCAN single point with band energies (12 atoms, 100 k-points, bands at 150 k-points): 32 s on 16 vCPUs (AMD EPYC).", "Our DFT code, r²SCAN single point with band energies, 2 runs (12 atoms): 19 s (4×4×4 k-mesh, bands at 4 k-points) and 25 s (100 k-points, bands at 5 k-points) on 4 vCPUs (AMD EPYC).", "Our DFT code, HSE06 single point with band energies (12 atoms, 4×4×4 k-mesh, bands at 2 k-points): 3.1 min on 16 vCPUs (AMD EPYC).", "Our DFT code, r²SCAN DFPT Γ-point phonons, permittivity and Born charges with their ground state (12 atoms, 135 k-points, further k-points of its own for the field's response): 3.8 min on 16 vCPUs (AMD EPYC).", "pydefect, finite-size charge corrections, 14 runs: 2 to 3 s each on 4 vCPUs (AMD EPYC), summing to 29 s.", "Its runs, timed or not, include those on the perfect crystal, and the semilocal search for the defect's structures."]}}